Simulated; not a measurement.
{"formula": "NiPtCuGa", "space_group": "Pmmm", "property": "electron–phonon coupling and superconductivity", "method": {"name": "Harmonic phonons and their coupling to the electrons by linear response in r²SCAN, without spin–orbit coupling, and then the isotropic Eliashberg equations, with an assumed μ* of 0.13, the conventional value (arXiv:cond-mat/9604124), which we take at the phonons' root mean square energy", "program": "dft", "known_error": "In our tests on 39 superconductors it gave 0.3 to 5.5 times the measured transition temperature, and typically 1.3 times, on 20 its λ was typically 1.5 times the value inferred from experiment, and a few metals that hardly superconduct, or don't, got transitions of up to 12 K."}, "notes": ["The mesh of phonons stands for a supercell 11 Å wide. The electrons' smearing of 0.4 eV, with which the phonons were calculated, can hide a weak charge-density wave. For the sums over the Fermi surface, the phonons and their coupling were interpolated onto a much denser mesh.", "Spin–orbit coupling is left out, which may matter with Pt.", "A transition temperature of zero means that none was found down to 0.1 K."], "structure": {"cell": {"a": 3.561, "b": 3.777, "c": 3.785}, "sites": [["Ni", "1a", 0, 0, 0], ["Pt", "1g", 0, 0.5, 0.5], ["Cu", "1d", 0.5, 0, 0.5], ["Ga", "1f", 0.5, 0.5, 0]], "relaxed_in": "r²SCAN", "starting_structure": "a calculated one from the Alexandria database"}, "values": {"electron_phonon_coupling_lambda": 0.16, "lambda_by_the_element_that_moves": {"Ni": 0.04, "Pt": 0.06, "Cu": 0.03, "Ga": 0.04}, "three_lowest_branches_share_of_lambda_percent": 45, "most_strongly_coupled_share_of_the_zone_that_gives_half_of_lambda_percent": 31, "superconducting_temperature_K": 0.0, "superconducting_temperature_at_other_mu_star_K": {"0.10": 0, "0.16": 0}, "superconducting_temperature_anisotropic_K": 0.0, "sommerfeld_coefficient_with_phonon_enhancement_mJ_per_K2_per_mol_of_formula_units": 3.0, "states_of_both_spins_at_fermi_level_per_eV_per_atom": 0.28, "plasma_energy_eV": 4.1, "root_mean_square_fermi_speed_1e6_m_per_s": 0.55, "coupling_weighted_logarithmic_mean_phonon_energy_meV": 14, "coupling_weighted_root_mean_square_phonon_energy_meV": 16, "lambda_times_mean_square_phonon_energy_meV2": 44, "phonon_energy_below_which_half_of_lambda_lies_meV": 14, "highest_phonon_energy_meV": 32}, "ground_state": {"method": "r²SCAN", "program": "dft", "energy_above_hull_meV_per_atom": 0, "magnetic_order": "none"}, "notes_on_the_results": {"notes": ["With an eighth of the points on the mesh for the Fermi surface, λ comes out 2% lower. The full mesh's density of states is within 3% of the converged one. The phonons' own mesh wasn't refined. At q = (0, 0, 0.5), q = (0, 0.5, 0), q = (0, 0.5, 0.5), q = (0.5, 0, 0.5), q = (0.5, 0.5, 0) and q = (0.5, 0.5, 0.5) in the reciprocal axes of the cell that is given, where a distortion would double the primitive cell, the phonons are merely interpolated, so an instability there could be missed."]}, "run_times": {"this_property": ["r²SCAN single point (4 atoms, 180 k-points): 6 s on 4 vCPUs (Intel Xeon).", "r²SCAN relaxation (4 atoms, 686 k-points, 4 steps): 15 s on 4 vCPUs (Intel Xeon).", "r²SCAN relaxation (4 atoms, 4,056 k-points, 4 steps): 19 s on 16 vCPUs (Intel Xeon).", "r²SCAN DFPT electron–phonon coupling with its ground state, Boltzmann resistivity and Eliashberg equations (4 atoms, 972 k-points, 36-point q-mesh, 18,432-point fine k- and q-mesh): 9.8 min on 60 vCPUs (Intel Xeon).", "Together these used 9.9 vCPU-hours."]}}